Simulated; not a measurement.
{"formula": "La2NSeF", "space_group": "C2/m", "property": "spin–orbit splittings at the band edges", "method": {"name": "r²SCAN with spin–orbit coupling", "program": "dft", "known_error": "In our tests on 11 semiconductors with no atom heavier than tellurium, r²SCAN's split-off energies were typically 5% under the measured ones (in Carrier and Wei, arXiv:cond-mat/0403409), while its gaps are usually too narrow, and its spin splittings have had only one test against measurement (Sakano et al., arXiv:1205.3005)."}, "notes": ["The bands, and so the gap, were made self-consistent with spin–orbit coupling, with no atom moved.", "The crystal has an inversion, which with time reversal keeps every level twofold, so no band's spins are split.", "Coordinates of k are in the reciprocal axes of the conventional cell.", "The remaining notes are on the crystal's structure and ground state.", "The gap in r²SCAN is typically 20 to 30% too narrow, by our tests."], "structure": {"cell": {"a": 13.559, "b": 4.073, "c": 9.865, "beta": 125.72}, "sites": [["La", "4i", 0.0628, 0, 0.3286], ["La", "4i", 0.3414, 0, 0.9184], ["N", "4i", 0.4609, 0, 0.8178], ["Se", "4i", 0.3163, 0, 0.3645], ["F", "4i", 0.1541, 0, 0.9294]], "relaxed_in": "r²SCAN", "starting_structure": "a calculated one from the Alexandria database"}, "values": {"r²SCAN_gap_without_the_coupling_eV": 2.38, "r²SCAN_gap_with_the_coupling_eV": 2.37, "valence_top_at": "near k = (0, 0.5, 0)", "conduction_bottom_at": "Γ", "valence_spin_splitting_meV": 0, "valence_spin_splitting_coefficient_α_eV_Å": 0, "conduction_spin_splitting_meV": 0, "conduction_spin_splitting_coefficient_α_eV_Å": 0}, "ground_state": {"method": "r²SCAN", "program": "dft", "energy_above_hull_meV_per_atom": 16, "magnetic_order": "none"}, "notes_on_the_results": {"notes": ["Without the coupling, neither edge is a threefold level that lies clear of the other bands, so no split-off energy is given."]}, "run_times": {"this_property": ["r²SCAN+SOC single point with band energies (10 atoms, 48 k-points, with a search for the band edges over many further k-points): 15 s on 16 vCPUs (AMD EPYC)."]}}